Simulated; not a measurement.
{"subject": "Diffusion of P in place of Ni, with one Ni vacancy, along the (111) twin boundary of NiSi (MnP type)", "series": ["Vacancies, alone or with a guest, diffusing along the (111) twin boundary of NiSi (MnP type), in which the moving element changes", "Diffusion of P in place of Ni, with one Ni vacancy, along grain boundaries of NiSi (MnP type), in which the boundary changes"], "method": "Plane-wave PAW r²SCAN, at a cutoff of 480 eV, with no spin–orbit coupling, zero-point energy, tunnelling or entropy. The periodic cell has 240 sites and one defect, 10.1 Å from its images. Its size is fixed, as are the atoms at its second boundary, 12.7 Å away. The perfect crystal's cell has 96 sites, and meshes that are about as dense. A learned potential proposed the defect's forms and the hops between them, some of several atoms at once, within about 4.5 Å of the boundary. An optimiser of ours then relaxed on r²SCAN's forces the forms that might be lowest, and the forms and saddles of the lowest routes, aiming at 0.03 eV/Å, on 4 k-points and with a Gaussian smearing of 0.25 eV. Those runs had no spin. It passed by those of the host's hops that the potential, corrected by the case's DFT results, put about 0.3 eV or more under their route's top. Hops in which atoms pass from site to site in a ring round the cell, or that take an antisite about half its width from the rest of the defect, were left out. Each relaxed hop was traced from end to end, in steps that move no atom by more than about 1 Å, so a short one may have no points but its ends and its top. No frequencies were calculated. Each energy is a single point on 21 k-points, with a search for lower electronic states, extrapolated from a smearing of 0.15 eV. There the program solves a few k-points and interpolates to the rest, and the search's trials take a coarser mesh. The other methods are such single points on r²SCAN's deciding structures, on 21 k-points, scaled to their own volume of NiSi: PBEsol (360 eV, lengths × 0.9978) and RPBE (360 eV, lengths × 1.0162). Lengths, charges and moments are r²SCAN's. A route is a chain of hops that carries P on without end, at least partly along the named direction, and its migration barrier is its highest point over that defect's lowest form. A guest and its vacancy or extra atom travel together, within about half the cell's width, so routes on which they part are left out. Of the host's atoms only Ni was sent from site to site, so forms and routes with antisites weren't sought, though any that turned up count. They could raise or lower the barrier. Each migration barrier counts from the lowest state in its own cell, so where the boundary binds the mover it can have a higher one than the crystal and still carry more.", "known_errors": "In random cases without a gap, a second search, twice as hard and on another potential, changed the easiest direction's value by 0.03 eV on average (2% of the mean value), and by over 0.1 eV in 4 of 32, and the other direction's by 0.02 eV on average (1% of the mean value), and by over 0.1 eV in 3 of 32. In tests, mostly of metals' grain boundaries, a new search in a cell of about twice the area changed the easiest direction's value by 0.15 eV on average (8% of the mean value), and by over 0.1 eV in 7 of 12, and the other direction's by 0.13 eV on average (6% of the mean value), and by over 0.1 eV in 3 of 11. One ordered boundary or interface at 0 K isn't a real one, which is more disordered and has many routes. ", "lab_check": "Too few measurements could be compared to pass or fail our migration barriers in conducting compounds. The mean error of r²SCAN was 1.56 eV for 3 loosely measured activation energies of guests in films of TiN (205% of their size, with all of ours too high). Such measurements disagree widely, and a film may have open gaps between its grains.", "clean_boundary": {"method": "r²SCAN", "crystal": "MnP type", "disorientation_deg": 83.43, "energy_J_m2": 0.748, "excess_volume_A": 0.21, "work_of_separation_J_m2": 3.09, "roomiest_hole_radius_A": 2.15, "roomiest_hole_radius_in_the_bulk_A": 1.93, "repeat_in_coincidence_cells": 1, "found_by": "A search of 1,863 trials on interatomic potentials, ranked by the learned PET-MAD, varied the grains' slide, the boundary's number of atoms and its repeat, at the crystal's composition. r²SCAN relaxed the lowest candidates, and this is the lowest of those that ended soundly, or the simplest that ties with it.", "parted_faces": "That work of separation is to the faces that its cut leaves. "}, "doubts": ["At the boundary a lone Ni vacancy's lowest route passes through antisites in r²SCAN. Those weren't sought systematically beside the guest, so the guest's barrier may be too high, and its values don't compare with that vacancy's.", "Some of these results are doubtful; see the notes after them."], "in_the_perfect_crystal": [{"defect": "P in place of Ni, with one Ni vacancy", "searched": {"PET-MAD": {"starts": 44, "forms": 32, "paths": 140}, "r²SCAN": {"forms": 4, "paths": 2}}, "forms": [{"form": "A", "P": {"neighbours_A": {"Ni": [2.16, 2.35, 2.44, 2.64], "Si": [2.34, 2.35, 2.57]}, "next_atom_beyond_those_A": 3.04, "Voronoi_volume_A3": 13.2, "from_the_nearest_Ni_site_A": 2.01, "Bader_charge_e": -0.92}, "antisites": ["P on Si, 2.4 Å from the empty site", "Si on Ni, 3.8 Å from the empty site"], "element_of_the_empty_site": "Ni", "emptiest_Ni_site_before_it_was_emptied": {"neighbours_A": {"Si": [2.26, 2.31, 2.31, 2.36, 2.39, 2.39], "Ni": [2.64, 2.64, 2.69, 2.69]}, "next_atom_beyond_those_A": 3.34, "Voronoi_volume_A3": 11.5}, "nearest_atom_to_that_site_now_A": 0.21, "P_to_that_A": 2.55, "host_atoms_well_off_their_sites": 1, "over_the_lowest_form_eV": {"r²SCAN": 0.0}}, {"form": "B", "P": {"neighbours_A": {"Si": [2.26, 2.31, 2.44, 2.45, 2.53, 2.69], "Ni": [2.47, 2.56]}, "next_atom_beyond_those_A": 3.06, "Voronoi_volume_A3": 13.1, "from_the_nearest_Ni_site_A": 0.29, "Bader_charge_e": -1.33}, "emptiest_Ni_site_before_it_was_emptied": {"neighbours_A": {"Si": [2.26, 2.31, 2.31, 2.36, 2.39, 2.39], "Ni": [2.64, 2.64, 2.69, 2.69]}, "next_atom_beyond_those_A": 3.34, "Voronoi_volume_A3": 11.5}, "nearest_atom_to_that_site_now_A": 2.12, "P_to_that_A": 2.84, "over_the_lowest_form_eV": {"r²SCAN": 0.53}}, {"form": "C", "P": {"neighbours_A": {"Ni": [2.14, 2.28], "Si": [2.24, 2.24, 2.46, 2.55]}, "next_atom_beyond_those_A": 2.94, "Voronoi_volume_A3": 12.9, "from_the_nearest_Ni_site_A": 0.45, "Bader_charge_e": -1.33}, "emptiest_Ni_site_before_it_was_emptied": {"neighbours_A": {"Si": [2.26, 2.31, 2.31, 2.36, 2.39, 2.39], "Ni": [2.64, 2.64, 2.69, 2.69]}, "next_atom_beyond_those_A": 3.34, "Voronoi_volume_A3": 11.5}, "nearest_atom_to_that_site_now_A": 2.04, "P_to_that_A": 2.91, "host_atoms_well_off_their_sites": 1, "over_the_lowest_form_eV": {"r²SCAN": 1.56}}], "main_hops": [{"hop": 1, "between_forms": ["B", "B"], "atoms_that_move_A": [["P", 3.01]], "P_at_the_top": {"neighbours_A": {"Si": [2.16, 2.17]}, "next_atom_beyond_those_A": 2.46, "Voronoi_volume_A3": 14.0, "Bader_charge_e": -1.36}, "top": "A saddle that converged only to 0.20 eV/Å.", "top_over_its_two_ends_eV": {"r²SCAN": [0.86, 0.86]}, "top_over_the_lowest_form_eV": {"r²SCAN": 1.39}}, {"hop": 2, "between_forms": ["B", "C"], "atoms_that_move_A": [["Ni", 2.23]], "Ni_at_the_top": {"neighbours_A": {"P": [2.12], "Si": [2.15, 2.18, 2.24]}, "next_atom_beyond_those_A": 2.61, "Voronoi_volume_A3": 12.8, "Bader_charge_e": -0.58}, "top_over_its_two_ends_eV": {"r²SCAN": [1.85, 0.82]}, "top_over_the_lowest_form_eV": {"r²SCAN": 2.38}}], "lowest_route_in_any_direction": {"hops_in_a_repeat": 6, "repeat_A": 3.35, "highest_hop": 2, "migration_barrier_eV": {"r²SCAN": 2.38, "PBEsol": 2.33, "RPBE": 2.04}}}], "at_the_boundary": [{"defect": "P in place of Ni, with one Ni vacancy", "searched": {"PET-MAD": {"starts": 159, "forms": 283, "paths": 738}, "r²SCAN": {"forms": 38, "paths": 23, "further_tops_looked_at": 13}}, "forms": [{"form": "A", "P": {"height_A": 1.17, "neighbours_A": {"Ni": [2.18, 2.28, 2.68], "Si": [2.24, 2.42, 2.5]}, "next_atom_beyond_those_A": 3.13, "Voronoi_volume_A3": 13.9, "from_the_nearest_Ni_site_A": 2.14}, "antisites": ["P on Si, 2.3 Å from the empty site"], "atoms_between_sites": ["Si"], "element_of_the_empty_site": "Ni", "emptiest_Ni_site_before_it_was_emptied": {"height_A": 1.3, "neighbours_A": {"Si": [2.23, 2.24, 2.32, 2.33, 2.33], "Ni": [2.6, 2.62, 2.67, 2.75]}, "next_atom_beyond_those_A": 3.16, "Voronoi_volume_A3": 11.9}, "nearest_atom_to_that_site_now_A": 2.07, "P_to_that_A": 2.45, "host_atoms_well_off_their_sites": 1, "over_the_lowest_form_eV": {"r²SCAN": 0.0}}, {"form": "B", "P": {"height_A": 0.03, "neighbours_A": {"Ni": [2.21, 2.25], "Si": [2.34, 2.45, 2.45, 2.47]}, "next_atom_beyond_those_A": 3.04, "Voronoi_volume_A3": 14.2, "from_the_nearest_Ni_site_A": 0.67}, "emptiest_Ni_site_before_it_was_emptied": {"height_A": 1.55, "neighbours_A": {"Si": [2.32, 2.32, 2.33, 2.34, 2.36], "Ni": [2.62, 2.64, 2.69, 2.69]}, "next_atom_beyond_those_A": 3.11, "Voronoi_volume_A3": 12.7}, "nearest_atom_to_that_site_now_A": 1.84, "P_to_that_A": 3.71, "over_the_lowest_form_eV": {"r²SCAN": 0.03}}, {"form": "C", "P": {"height_A": 1.62, "neighbours_A": {"Ni": [2.24, 2.29, 2.31, 2.33]}, "next_atom_beyond_those_A": 2.75, "Voronoi_volume_A3": 15.1, "from_the_nearest_Ni_site_A": 2.25}, "antisites": ["P on Si, 2.4 Å from the empty site"], "atoms_between_sites": ["Si"], "element_of_the_empty_site": "Ni", "emptiest_Ni_site_before_it_was_emptied": {"height_A": 1.55, "neighbours_A": {"Si": [2.32, 2.32, 2.33, 2.34, 2.36], "Ni": [2.62, 2.64, 2.69, 2.69]}, "next_atom_beyond_those_A": 3.11, "Voronoi_volume_A3": 12.7}, "nearest_atom_to_that_site_now_A": 0.91, "P_to_that_A": 2.46, "host_atoms_well_off_their_sites": 1, "over_the_lowest_form_eV": {"r²SCAN": 0.06}}, {"form": "D", "P": {"height_A": 0.0, "neighbours_A": {"Ni": [2.26, 2.26], "Si": [2.38, 2.39, 2.41, 2.42, 2.75, 2.75]}, "next_atom_beyond_those_A": 3.37, "Voronoi_volume_A3": 12.9, "from_the_nearest_Ni_site_A": 0.6}, "emptiest_Ni_site_before_it_was_emptied": {"height_A": 0.0, "neighbours_A": {"Si": [2.33, 2.33, 2.37, 2.37, 2.58, 2.58], "Ni": [2.7, 2.75, 2.75, 2.93, 2.93]}, "next_atom_beyond_those_A": 3.51, "Voronoi_volume_A3": 12.9}, "nearest_atom_to_that_site_now_A": 2.25, "P_to_that_A": 2.93, "over_the_lowest_form_eV": {"r²SCAN": 0.64}}, {"form": "E", "P": {"height_A": 0.43, "neighbours_A": {"Si": [2.19, 2.3, 2.45, 2.5], "Ni": [2.36]}, "next_atom_beyond_those_A": 2.83, "Voronoi_volume_A3": 15.1, "from_the_nearest_Ni_site_A": 1.33}, "emptiest_Ni_site_before_it_was_emptied": {"height_A": 0.0, "neighbours_A": {"Si": [2.28, 2.28, 2.32, 2.32, 2.32, 2.32], "Ni": [2.69, 2.69, 2.7]}, "next_atom_beyond_those_A": 3.29, "Voronoi_volume_A3": 11.6}, "nearest_atom_to_that_site_now_A": 1.65, "P_to_that_A": 1.65, "over_the_lowest_form_eV": {"r²SCAN": 1.58}}], "main_hops": [{"hop": 1, "between_forms": ["one that isn't listed", "one that isn't listed"], "atoms_that_move_A": [["Ni", 2.62]], "Ni_at_the_top": {"height_A": 0.22, "neighbours_A": {"Si": [2.22, 2.24, 2.32, 2.41, 2.77], "Ni": [2.36, 2.52]}, "next_atom_beyond_those_A": 3.04, "Voronoi_volume_A3": 13.5}, "top_over_the_lowest_form_eV": {"r²SCAN": 1.77}}, {"hop": 2, "between_forms": ["one that isn't listed", "one that isn't listed"], "atoms_that_move_A": [["Ni", 2.86], ["P", 1.04]], "P_at_the_top": {"height_A": 1.63, "neighbours_A": {"Ni": [2.13, 2.32, 2.43], "Si": [2.2, 2.26, 2.54, 2.57, 2.69]}, "next_atom_beyond_those_A": 3.06, "Voronoi_volume_A3": 11.8}, "top_over_the_lowest_form_eV": {"r²SCAN": 1.77}}, {"hop": 3, "between_forms": ["one that isn't listed", "one that isn't listed"], "atoms_that_move_A": [["Ni", 1.97], ["P", 1.15]], "P_at_the_top": {"height_A": 0.4, "neighbours_A": {"Ni": [2.2, 2.32, 2.32], "Si": [2.25, 2.34, 2.67, 2.67]}, "next_atom_beyond_those_A": 3.3, "Voronoi_volume_A3": 13.9}, "top_over_the_lowest_form_eV": {"r²SCAN": 1.83}}, {"hop": 4, "between_forms": ["D", "E"], "atoms_that_move_A": [["P", 2.03]], "P_at_the_top": {"height_A": 0.4, "neighbours_A": {"Si": [2.19, 2.25, 2.39, 2.67], "Ni": [2.48]}, "next_atom_beyond_those_A": 3.01, "Voronoi_volume_A3": 15.8}, "top_over_its_two_ends_eV": {"r²SCAN": [1.23, 0.29]}, "top_over_the_lowest_form_eV": {"r²SCAN": 1.87}}], "lowest_route_along_[1-10]": {"hops_in_a_repeat": 30, "repeat_A": {"[1-10]": 1.83, "normal to [1-10]": 6.23}, "highest_hop": 4, "migration_barrier_eV": {"r²SCAN": 1.87, "PBEsol": 1.99, "RPBE": 1.62}}, "lowest_route_along_the_normal_to_[1-10]": {"hops_in_a_repeat": 30, "repeat_A": {"[1-10]": 1.83, "normal to [1-10]": 6.23}, "highest_hop": 4, "migration_barrier_eV": {"r²SCAN": 1.87, "PBEsol": 1.99, "RPBE": 1.62}}}], "result": {"in the perfect crystal": {"migration_barrier_eV": {"r²SCAN": 2.38, "PBEsol": 2.33, "RPBE": 2.04}}, "along [1-10]": {"migration_barrier_eV": {"r²SCAN": 1.87, "PBEsol": 1.99, "RPBE": 1.62}}, "along the normal to [1-10]": {"migration_barrier_eV": {"r²SCAN": 1.87, "PBEsol": 1.99, "RPBE": 1.62}}, "segregation_energy_eV_negative_if_bound": {"r²SCAN": -1.24, "PBEsol": -1.35, "RPBE": -1.12}, "easiest_top_over_the_lowest_state_in_the_perfect_crystal_eV": {"r²SCAN": 0.62, "PBEsol": 0.64, "RPBE": 0.5}, "easiest_direction_less_the_perfect_crystal_eV": {"r²SCAN": -0.51, "PBEsol": -0.34, "RPBE": -0.42}, "agreement": "The methods agree on the sign. In r²SCAN, PBEsol and RPBE the migration barrier is lower along the boundary. They span 0.17 eV, or 33% of the largest.", "with_the_segregation_energy_counted": {"about": "That difference plus the segregation energy is the change in the activation energy of the flux that this defect carries, while it's dilute and in equilibrium with the perfect crystal. A strongly bound one soon fills its sites, and then gains less. Another defect may carry more.", "easiest_direction_less_the_perfect_crystal_eV": {"r²SCAN": -1.75, "PBEsol": -1.69, "RPBE": -1.54}, "agreement": "The methods agree on the sign. In r²SCAN, PBEsol and RPBE that flux has a lower activation energy along the boundary. They span 0.21 eV, or 12% of the largest."}, "log10_rates": {"about": "The common logarithm of (kT/h) exp(−E/kT), per second, with that migration barrier as E. The prefactor is assumed, and entropies and correlation are left out, so it may be off by a few powers of ten. It's for a defect that is already there.", "at_100_C": {"easiest direction": {"r²SCAN": -12.4, "PBEsol": -14.0, "RPBE": -9.0, "spread": 5.0}, "perfect crystal": {"r²SCAN": -19.3, "PBEsol": -18.6, "RPBE": -14.7, "spread": 4.6}}, "at_400_C": {"easiest direction": {"r²SCAN": -0.9, "PBEsol": -1.8, "RPBE": 1.0, "spread": 2.8}, "perfect crystal": {"r²SCAN": -4.7, "PBEsol": -4.3, "RPBE": -2.1, "spread": 2.6}}}}, "structures": {"of": "P in place of Ni, with one Ni vacancy, at the boundary, relaxed in r²SCAN", "cell_A": [[10.3848, 6.2326, 0.0], [-7.9396, 6.2326, 0.0], [0.0, 0.0, 25.4229]], "boundary_at_z_A": 12.71, "symbols": "Si Si Si Si Si Si Si Si Si Si Si Si Si Si Si Si Si Si Si Si Si Si Si Si Ni Ni Ni Ni Ni Ni Ni Ni Ni Ni Ni Ni Ni Ni Ni Ni Ni Ni Si Si Si Si Si Si Si Si Si Si Si Si Si Si Si Si Si Si Si Si Si Si Si Si Si Si Si Si Si Si Si Si Si Si Si Si Si Si Si Si Si Si Si Si Si Si Si Si Si Si Si Si Si Si Si Si Si Si Si Si Si Si Si Si Si Si Si Si Si Si Si Si Si Si Si Si Si Si Si Si Si Si Si Si Si Si Si Si Si Si Si Si Si Si Si Si Ni Ni Ni Ni Ni Ni Ni Ni Ni Ni Ni Ni Ni Ni Ni Ni Ni Ni Ni Ni Ni Ni Ni Ni Ni Ni Ni Ni Ni Ni Ni Ni Ni Ni Ni Ni Ni Ni Ni Ni Ni Ni Ni Ni Ni Ni Ni Ni Ni Ni Ni Ni Ni Ni Ni Ni Ni Ni Ni Ni Ni Ni Ni Ni Ni Ni Ni Ni Ni Ni Ni Ni Ni Ni Ni Ni Ni Ni Ni Ni Ni Ni Ni Ni Ni Ni Ni Ni Ni Ni Ni Ni Ni Ni Ni Ni Ni Ni Ni Ni P", "lowest_form_A": [[3.91, 1.01, 1.13], [-0.04, 3.24, 1.3], [3.63, 4.26, 1.33], [1.5, 0.35, 1.65], [1.5, 0.35, 23.77], [3.63, 4.26, 24.09], [-0.04, 3.24, 24.12], [3.91, 1.01, 24.29], [2.08, 7.24, 1.13], [-1.87, 9.48, 1.3], [1.79, 10.5, 1.33], [-0.33, 6.58, 1.65], [-0.33, 6.58, 23.77], [1.79, 10.5, 24.09], [-1.87, 9.48, 24.12], [2.08, 7.24, 24.29], [8.19, 7.24, 1.13], [4.24, 9.48, 1.3], [7.9, 10.5, 1.33], [5.78, 6.58, 1.65], [5.78, 6.58, 23.77], [7.9, 10.5, 24.09], [4.24, 9.48, 24.12], [8.19, 7.24, 24.29], [-0.79, 5.01, 0.0], [0.1, 1.31, 0.0], [2.18, 2.55, 1.3], [1.4, 5.04, 1.55], [1.4, 5.04, 23.87], [2.18, 2.55, 24.12], [-2.62, 11.25, 0.0], [-1.73, 7.55, 0.0], [0.35, 8.78, 1.3], [-0.43, 11.27, 1.55], [-0.43, 11.27, 23.87], [0.35, 8.78, 24.12], [3.48, 11.25, 0.0], [4.38, 7.55, 0.0], [6.46, 8.78, 1.3], [5.68, 11.27, 1.55], [5.68, 11.27, 23.87], [6.46, 8.78, 24.12], [2.13, 2.18, 3.5], [1.82, 5.48, 3.82], [4.28, 4.5, 3.89], [-0.31, 1.54, 4.26], [0.31, 3.44, 5.97], [1.83, 0.51, 6.31], [2.46, 5.72, 6.44], [3.97, 2.8, 6.75], [4.54, 4.71, 8.45], [-0.0, 1.79, 8.86], [2.44, 0.76, 8.91], [2.1, 4.01, 9.34], [2.72, 5.74, 11.09], [0.76, 2.1, 11.42], [4.13, 3.07, 11.37], [0.89, 7.76, 12.21], [0.35, 5.24, 13.78], [4.28, 3.01, 14.0], [0.65, 1.95, 14.02], [2.8, 5.85, 14.36], [2.14, 4.03, 16.2], [2.46, 0.74, 16.52], [-0.0, 1.74, 16.59], [4.58, 4.68, 16.95], [3.97, 2.79, 18.67], [2.46, 5.72, 19.02], [1.83, 0.5, 19.11], [0.31, 3.42, 19.46], [-0.31, 1.53, 21.17], [4.28, 4.5, 21.53], [1.82, 5.47, 21.62], [2.14, 2.17, 21.92], [0.31, 8.41, 3.51], [-0.01, 11.72, 3.81], [2.45, 10.74, 3.88], [-2.13, 7.77, 4.24], [-1.53, 9.68, 5.94], [-0.0, 6.72, 6.32], [0.62, 11.98, 6.4], [2.14, 9.05, 6.73], [2.76, 10.97, 8.45], [-1.83, 7.96, 8.8], [0.61, 7.0, 8.83], [0.31, 10.3, 9.18], [0.95, 12.09, 11.05], [-1.37, 8.22, 11.28], [2.55, 9.36, 11.36], [-1.46, 11.45, 11.57], [-1.45, 11.45, 13.83], [2.51, 9.26, 14.07], [-1.23, 8.16, 14.06], [0.95, 12.1, 14.37], [0.32, 10.27, 16.21], [0.6, 6.97, 16.6], [-1.83, 7.96, 16.6], [2.76, 10.92, 16.97], [2.14, 9.03, 18.69], [0.62, 11.96, 19.02], [-0.0, 6.72, 19.12], [-1.53, 9.67, 19.47], [-2.13, 7.77, 21.18], [2.45, 10.73, 21.54], [-0.01, 11.71, 21.61], [0.31, 8.41, 21.92], [6.41, 8.41, 3.5], [6.09, 11.72, 3.81], [8.56, 10.73, 3.88], [3.97, 7.77, 4.25], [4.58, 9.68, 5.95], [6.09, 6.74, 6.31], [6.73, 11.97, 6.39], [8.24, 9.03, 6.76], [8.84, 10.91, 8.45], [4.25, 7.94, 8.82], [6.73, 6.98, 8.9], [6.42, 10.29, 9.21], [7.06, 12.1, 11.05], [4.92, 8.19, 11.37], [8.58, 9.19, 11.43], [4.63, 11.44, 11.58], [4.65, 11.45, 13.85], [8.58, 9.19, 13.99], [4.92, 8.19, 14.03], [7.06, 12.12, 14.37], [6.43, 10.28, 16.22], [6.74, 6.97, 16.52], [4.29, 7.94, 16.6], [8.87, 10.91, 16.96], [8.25, 9.02, 18.66], [6.73, 11.96, 19.03], [6.1, 6.72, 19.1], [4.59, 9.66, 19.46], [3.98, 7.77, 21.17], [8.56, 10.73, 21.54], [6.1, 11.71, 21.61], [6.42, 8.41, 21.92], [5.39, 0.02, 2.49], [4.41, 2.53, 2.75], [0.42, 3.7, 3.68], [1.42, 0.02, 4.0], [3.55, 1.25, 4.99], [2.56, 3.74, 5.25], [-1.4, 4.96, 6.16], [5.68, 1.27, 6.53], [1.72, 2.5, 7.48], [0.73, 4.96, 7.75], [2.8, 6.22, 8.8], [3.84, 2.55, 9.04], [-0.13, 3.76, 10.04], [-1.12, 6.21, 10.16], [2.87, 1.17, 11.16], [5.01, 1.25, 12.7], [2.07, 3.68, 13.99], [2.87, 1.2, 14.25], [-1.1, 6.19, 15.21], [-0.14, 3.7, 15.42], [3.86, 2.52, 16.38], [2.85, 6.21, 16.69], [0.74, 4.96, 17.7], [1.71, 2.48, 17.95], [5.68, 1.26, 18.89], [-1.4, 4.96, 19.25], [2.57, 3.73, 20.18], [3.55, 1.24, 20.43], [1.42, 0.01, 21.42], [0.42, 3.69, 21.75], [4.41, 2.53, 22.67], [5.38, 0.01, 22.94], [3.55, 6.25, 2.49], [2.58, 8.76, 2.76], [-1.4, 9.93, 3.66], [-0.41, 6.24, 4.01], [1.72, 7.47, 4.99], [0.73, 9.99, 5.23], [-3.24, 11.2, 6.16], [3.83, 7.51, 6.54], [-0.12, 8.74, 7.44], [-1.12, 11.22, 7.71], [1.04, 12.48, 8.72], [2.02, 8.79, 9.0], [-1.99, 9.96, 9.93], [-2.94, 12.44, 10.22], [3.18, 7.47, 12.68], [0.26, 9.84, 11.37], [4.15, 4.95, 12.7], [2.36, 11.17, 12.75], [0.27, 9.88, 13.99], [1.1, 7.41, 14.38], [-2.93, 12.43, 15.19], [-1.96, 9.93, 15.45], [2.04, 8.75, 16.42], [1.04, 12.44, 16.71], [-1.1, 11.2, 17.7], [-0.12, 8.72, 17.97], [3.84, 7.49, 18.88], [-3.23, 11.19, 19.24], [0.73, 9.97, 20.18], [1.72, 7.47, 20.44], [-0.41, 6.24, 21.42], [-1.4, 9.93, 21.76], [2.58, 8.76, 22.67], [3.55, 6.24, 22.94], [9.66, 6.25, 2.48], [8.69, 8.76, 2.76], [4.7, 9.93, 3.67], [5.69, 6.24, 4.0], [7.82, 7.49, 5.0], [6.84, 9.97, 5.24], [2.88, 11.22, 6.16], [9.95, 7.51, 6.56], [5.97, 8.72, 7.47], [5.0, 11.23, 7.72], [7.12, 12.45, 8.7], [8.14, 8.77, 9.06], [4.17, 9.94, 9.9], [3.16, 12.5, 10.27], [7.15, 7.4, 11.15], [6.37, 9.9, 11.42], [9.36, 7.42, 12.69], [8.41, 11.14, 12.74], [6.37, 9.9, 14.02], [7.15, 7.4, 14.27], [3.18, 12.45, 15.19], [4.17, 9.93, 15.49], [8.14, 8.76, 16.37], [7.14, 12.44, 16.72], [5.01, 11.21, 17.7], [5.99, 8.71, 17.95], [9.96, 7.49, 18.88], [2.88, 11.2, 19.25], [6.84, 9.97, 20.18], [7.82, 7.48, 20.43], [5.7, 6.24, 21.42], [4.7, 9.93, 21.75], [8.69, 8.76, 22.66], [9.66, 6.25, 22.94], [0.37, 5.41, 11.54]], "top_of_the_easiest_route_A": [[3.91, 1.01, 1.13], [-0.04, 3.24, 1.3], [3.63, 4.26, 1.33], [1.5, 0.35, 1.65], [1.5, 0.35, 23.77], [3.63, 4.26, 24.09], [-0.04, 3.24, 24.12], [3.91, 1.01, 24.29], [2.08, 7.24, 1.13], [-1.87, 9.48, 1.3], [1.79, 10.5, 1.33], [-0.33, 6.58, 1.65], [-0.33, 6.58, 23.77], [1.79, 10.5, 24.09], [-1.87, 9.48, 24.12], [2.08, 7.24, 24.29], [8.19, 7.24, 1.13], [4.24, 9.48, 1.3], [7.9, 10.5, 1.33], [5.78, 6.58, 1.65], [5.78, 6.58, 23.77], [7.9, 10.5, 24.09], [4.24, 9.48, 24.12], [8.19, 7.24, 24.29], [-0.79, 5.01, 0.0], [0.1, 1.31, 0.0], [2.18, 2.55, 1.3], [1.4, 5.04, 1.55], [1.4, 5.04, 23.87], [2.18, 2.55, 24.12], [-2.62, 11.25, 0.0], [-1.73, 7.55, 0.0], [0.35, 8.78, 1.3], [-0.43, 11.27, 1.55], [-0.43, 11.27, 23.87], [0.35, 8.78, 24.12], [3.48, 11.25, 0.0], [4.38, 7.55, 0.0], [6.46, 8.78, 1.3], [5.68, 11.27, 1.55], [5.68, 11.27, 23.87], [6.46, 8.78, 24.12], [2.13, 2.17, 3.5], [1.82, 5.47, 3.81], [4.28, 4.49, 3.88], [-0.31, 1.53, 4.25], [0.31, 3.43, 5.95], [1.82, 0.49, 6.28], [2.45, 5.71, 6.4], [3.97, 2.77, 6.74], [4.57, 4.65, 8.47], [-0.02, 1.75, 8.83], [2.44, 0.72, 8.85], [2.11, 4.01, 9.22], [2.8, 5.82, 11.08], [0.6, 1.93, 11.38], [4.26, 2.96, 11.39], [0.38, 5.24, 11.61], [0.41, 5.24, 13.88], [4.39, 2.91, 14.04], [0.68, 1.96, 14.03], [2.81, 5.86, 14.38], [2.15, 4.06, 16.23], [2.48, 0.76, 16.57], [0.03, 1.75, 16.59], [4.6, 4.71, 16.98], [3.99, 2.81, 18.69], [2.47, 5.74, 19.03], [1.85, 0.5, 19.12], [0.33, 3.44, 19.47], [-0.29, 1.54, 21.18], [4.29, 4.5, 21.54], [1.83, 5.49, 21.62], [2.14, 2.18, 21.92], [0.31, 8.4, 3.5], [-0.01, 11.7, 3.81], [2.45, 10.72, 3.88], [-2.13, 7.76, 4.23], [-1.53, 9.65, 5.95], [-0.01, 6.71, 6.31], [0.62, 11.95, 6.39], [2.14, 9.02, 6.74], [2.75, 10.91, 8.44], [-1.84, 7.95, 8.78], [0.63, 6.97, 8.87], [0.32, 10.28, 9.21], [0.97, 12.14, 11.06], [-1.04, 8.24, 11.26], [2.52, 9.21, 11.42], [-1.43, 11.46, 11.59], [-1.42, 11.48, 13.86], [2.52, 9.21, 14.02], [-1.14, 8.21, 14.19], [0.99, 12.13, 14.39], [0.33, 10.29, 16.25], [0.68, 7.03, 16.6], [-1.8, 8.0, 16.68], [2.79, 10.94, 16.96], [2.17, 9.05, 18.69], [0.65, 11.98, 19.05], [0.01, 6.73, 19.13], [-1.52, 9.69, 19.5], [-2.12, 7.78, 21.2], [2.47, 10.74, 21.54], [-0.0, 11.72, 21.62], [0.32, 8.41, 21.92], [6.41, 8.39, 3.49], [6.09, 11.7, 3.79], [8.56, 10.73, 3.88], [3.97, 7.76, 4.24], [4.57, 9.65, 5.93], [6.1, 6.69, 6.3], [6.72, 11.94, 6.33], [8.24, 9.01, 6.73], [8.86, 10.89, 8.46], [4.27, 7.92, 8.81], [6.73, 6.94, 8.88], [6.4, 10.2, 9.11], [6.85, 11.99, 10.78], [4.92, 8.15, 11.36], [8.5, 9.24, 11.45], [4.56, 11.42, 11.58], [4.74, 11.52, 13.84], [8.57, 9.26, 14.02], [4.96, 8.21, 14.04], [7.18, 12.12, 14.36], [6.45, 10.28, 16.23], [6.76, 6.98, 16.55], [4.3, 7.98, 16.6], [8.87, 10.92, 16.99], [8.27, 9.03, 18.7], [6.76, 11.97, 19.05], [6.12, 6.74, 19.12], [4.6, 9.68, 19.47], [3.98, 7.78, 21.18], [8.57, 10.74, 21.55], [6.1, 11.72, 21.62], [6.42, 8.41, 21.93], [5.39, 0.01, 2.48], [4.41, 2.52, 2.75], [0.42, 3.69, 3.67], [1.41, 0.0, 3.99], [3.55, 1.24, 4.97], [2.56, 3.73, 5.24], [-1.4, 4.95, 6.17], [5.68, 1.25, 6.51], [1.71, 2.47, 7.45], [0.73, 4.96, 7.72], [2.85, 6.18, 8.73], [3.84, 2.49, 9.03], [-0.2, 3.71, 10.04], [-1.1, 6.21, 10.19], [2.81, 1.18, 11.08], [2.07, 3.63, 11.42], [4.2, 4.85, 12.73], [2.16, 3.65, 14.04], [2.93, 1.19, 14.35], [-1.04, 6.24, 15.34], [-0.14, 3.72, 15.44], [3.88, 2.55, 16.41], [2.89, 6.23, 16.72], [0.74, 4.99, 17.7], [1.73, 2.5, 17.97], [5.7, 1.28, 18.92], [-1.38, 4.97, 19.27], [2.58, 3.75, 20.19], [3.56, 1.25, 20.44], [1.43, 0.02, 21.43], [0.43, 3.7, 21.76], [4.41, 2.53, 22.67], [5.39, 0.02, 22.95], [3.55, 6.24, 2.48], [2.58, 8.75, 2.75], [-1.41, 9.92, 3.66], [-0.41, 6.24, 4.0], [1.72, 7.46, 4.99], [0.73, 9.96, 5.23], [-3.24, 11.17, 6.18], [3.84, 7.48, 6.53], [-0.12, 8.71, 7.45], [-1.1, 11.18, 7.72], [1.03, 12.44, 8.7], [2.03, 8.75, 9.02], [-1.98, 9.9, 9.99], [-2.94, 12.39, 10.22], [1.12, 7.41, 11.1], [0.32, 9.93, 11.43], [3.26, 7.43, 12.72], [2.36, 11.14, 12.74], [0.31, 9.91, 14.04], [1.08, 7.43, 14.31], [-2.92, 12.45, 15.2], [-1.93, 9.97, 15.51], [2.06, 8.79, 16.4], [1.06, 12.46, 16.73], [-1.07, 11.23, 17.75], [-0.08, 8.75, 18.03], [3.87, 7.51, 18.89], [-3.22, 11.21, 19.26], [0.75, 9.99, 20.2], [1.73, 7.49, 20.44], [-0.4, 6.25, 21.43], [-1.39, 9.94, 21.78], [2.58, 8.76, 22.67], [3.56, 6.25, 22.94], [9.66, 6.24, 2.48], [8.69, 8.76, 2.76], [4.7, 9.92, 3.66], [5.69, 6.23, 3.99], [7.82, 7.46, 4.98], [6.84, 9.95, 5.22], [2.87, 11.19, 6.16], [9.95, 7.49, 6.54], [5.98, 8.68, 7.42], [4.99, 11.2, 7.67], [7.13, 12.42, 8.6], [8.13, 8.72, 9.0], [4.14, 9.9, 9.93], [3.15, 12.44, 10.17], [7.14, 7.4, 11.12], [6.32, 9.87, 11.34], [9.31, 7.47, 12.74], [6.41, 9.94, 14.01], [7.17, 7.42, 14.31], [3.21, 12.46, 15.21], [4.19, 9.96, 15.45], [8.16, 8.75, 16.42], [7.16, 12.46, 16.74], [5.04, 11.22, 17.71], [6.01, 8.73, 17.96], [9.98, 7.51, 18.89], [2.9, 11.21, 19.26], [6.86, 9.98, 20.19], [7.84, 7.49, 20.45], [5.7, 6.25, 21.43], [4.71, 9.93, 21.76], [8.69, 8.76, 22.67], [9.67, 6.25, 22.95], [5.66, 0.46, 12.31]]}, "notes_on_the_results": {"doubts": ["For P in place of Ni, with one Ni vacancy, at the boundary: its lowest form has an atom on another element's site, and might come apart. Such forms weren't sought systematically, so other cells may have one that was missed. The relaxed hops of its routes don't pass that form, so its barriers assume equilibrium between the forms, and leaving it may take more.", "For P in place of Ni, with one Ni vacancy, at the boundary: its route along [1-10] passes a form with an atom on another element's site, and such routes weren't sought systematically.", "For P in place of Ni, with one Ni vacancy, at the boundary: its route along the normal to [1-10] passes a form with an atom on another element's site, and such routes weren't sought systematically.", "For P in place of Ni, with one Ni vacancy, in the perfect crystal: its lowest form has an atom on another element's site, and might come apart. Such forms weren't sought systematically, so other cells may have one that was missed. In r²SCAN, at the relaxations' settings, it lies 0.52 eV under the lowest relaxed form with none, from which its barriers would be that much lower. Its routes don't pass that form, so its barriers assume equilibrium between the forms, and leaving it may take more."]}, "run_times": ["search for forms and paths on the learned potential PET-MAD (239 atoms): 12,274 s on 16 vCPUs (Intel Xeon Platinum 8259CL).", "r²SCAN relaxations of forms, paths and saddles in the DFT code, 17 runs (239 atoms): 20 to 159 s each on one H100.", "force constants on the learned potential PET-MAD, from which DFT's optimiser starts, 13 runs (239 atoms): 138 to 1,082 s each on 8 vCPUs (AMD EPYC 9755).", "search for forms and paths on the learned potential PET-MAD, 14 runs (95 to 239 atoms): 3 to 5,311 s each on 8 vCPUs (AMD EPYC, AMD EPYC 9755, Intel Xeon).", "r²SCAN single point, with a search for lower electronic states, in the DFT code, 9 runs (239 atoms): 58 to 89 s each on one H100.", "PBEsol stresses of the perfect crystal, for its lattice, in the DFT code (8 atoms): 54 s on 16 vCPUs (AMD EPYC).", "PBEsol single point, with a search for lower electronic states, in the DFT code, 4 runs (239 atoms): 31 to 40 s each on one H100.", "RPBE stresses of the perfect crystal, for its lattice, in the DFT code (8 atoms): 49 s on 16 vCPUs (AMD EPYC).", "RPBE single point, with a search for lower electronic states, in the DFT code, 4 runs (239 atoms): 31 to 52 s each on one H100.", "r²SCAN single point, with a search for lower electronic states, in the DFT code (240 atoms): 58 s on one H200.", "PBEsol single point, with a search for lower electronic states, in the DFT code (240 atoms): 27 s on one H200.", "RPBE single point, with a search for lower electronic states, in the DFT code (240 atoms): 39 s on one H200.", "r²SCAN relaxations of forms, paths and saddles in the DFT code, 6 runs (95 atoms): 174 to 1,614 s each on 8 vCPUs (AMD EPYC 9755).", "r²SCAN single point, with a search for lower electronic states, in the DFT code, 6 runs (95 to 96 atoms): 413 to 569 s each on 8 vCPUs (AMD EPYC, AMD EPYC 9755).", "PBEsol single point, with a search for lower electronic states, in the DFT code, 3 runs (95 to 96 atoms): 172 to 252 s each on 8 vCPUs (AMD EPYC, AMD EPYC 9755).", "RPBE single point, with a search for lower electronic states, in the DFT code, 3 runs (95 to 96 atoms): 156 to 213 s each on 8 vCPUs (AMD EPYC, AMD EPYC 9755)."]}